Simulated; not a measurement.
{"formula": "Mg5In", "space_group": "Cm", "property": "plasma frequency and Fermi velocity", "method": {"name": "r²SCAN", "program": "The DFT code and BoltzTraP2 26.3.1", "known_error": "In our tests on 28 metals, its plasma frequencies missed the measured ones by 13% in the median and were mostly too high, most of all in the magnets Fe and FeSn, at 1.7 and 2.6 times the measured."}, "notes": ["BoltzTraP2 interpolated the bands from 3326 irreducible k-points. The sums over the Fermi surface are at 300 K, without spin–orbit coupling. The plasma frequency is Drude's, unscreened. All electrons are taken to have one mean free path λ, which isn't calculated. Correlations that make electrons heavier are left out."], "caution": "The crystal's structure or ground state is in some doubt; see the notes after the results.", "structure": {"cell": {"a": 11.677, "b": 3.226, "c": 7.461, "beta": 105.22}, "sites": [["Mg", "2a", 0, 0, 0], ["Mg", "2a", 0.0525, 0, 0.6107], ["Mg", "2a", 0.3311, 0, 0.6665], ["Mg", "2a", 0.385, 0, 0.2743], ["Mg", "2a", 0.6631, 0, 0.3344], ["In", "2a", 0.7213, 0, 0.9445]], "relaxed_in": "r²SCAN", "starting_structure": "a calculated one from the Alexandria database"}, "values": {"plasma_frequency_eV": 6.67, "rms_fermi_velocity_1e5_m_per_s": 10.3, "resistivity_times_mean_free_path_1e-16_ohm_m2": 12.2, "lowest_plasma_frequency_eV": 6.25, "highest_plasma_frequency_eV": 7.15, "resistivity_times_mean_free_path_along_best_axis_1e-16_ohm_m2": 10.8, "resistivity_times_mean_free_path_along_worst_axis_1e-16_ohm_m2": 13.4}, "ground_state": {"method": "r²SCAN", "program": "dft", "energy_above_hull_meV_per_atom": 25, "magnetic_order": "none"}, "notes_on_the_results": {"notes": ["The plasma frequency is 7.15 eV at 3° from [10−1], 6.59 along b and 6.25 at 25° from the normal to the ab plane, with a root mean square of 6.67. On their own k-mesh, these sums have 0.36 states per eV and atom at the Fermi level.", "The resistivity times λ is 10.8 × 10⁻¹⁶ Ω m² at 2° from [10−1], 12.9 along b and 13.4 at 26° from the normal to the ab plane, with a harmonic mean of 12.2.", "The remaining notes are on the crystal's structure and ground state.", "Another structure of this formula, one from the Materials Project in space group P-62m, lies 7 meV per atom below the crystal."]}, "run_times": {"this_property": ["r²SCAN single point with band energies, 7 runs (6 atoms, 384 k-points): from 5 s (bands at 157 k-points) to 60 s (bands at 3,326 k-points) on 16 vCPUs, summing to 1.8 min.", "BoltzTraP2, band interpolation and Boltzmann transport, 3 runs (6 atoms, 4 bands): from 11 s (157 irreducible k-points) to 15 s (1,171 irreducible k-points) on 4 vCPUs (AMD EPYC), summing to 37 s.", "BoltzTraP2, band interpolation and Boltzmann transport (6 atoms, 4 bands, 3,326 irreducible k-points): 33 s on 32 vCPUs (Intel Xeon).", "Together these used 49 vCPU-minutes."]}}